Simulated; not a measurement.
{"formula": "NiAu6", "space_group": "C2/m", "property": "relaxed structure and formation energy", "method": {"name": "r²SCAN", "program": "dft", "known_error": "On magnetic metals in our tests, it missed measured formation enthalpies by 0.08 eV per atom and volumes by 2% on average. Its competing phases and elements may have used any of our builds. Put on one zero, their energies agreed within 0.13 meV per atom in nine of ten, but about one magnetic run in fifty ended in another state."}, "notes": ["A learned potential took the relaxation's first steps, and DFT finished it. No distortion of lower symmetry was looked for, except any that an order of spins or orbitals brings, so the crystal may be unstable against one.", "The hull is built from a list of measured and predicted phases of these elements, in the same method. Most of those were relaxed by a learned potential and then loosely by DFT, which in a few left the potential's cell as it was.", "In our tests the cohesive energies of 22 transition metals missed by 0.4 eV per atom on average, and a compound carries its elements' errors in proportion.", "The states at the Fermi level are averaged over about 0.1 eV.", "A label such as Au1 counts that element's sites, in the structure's order.", "The formation energy is relative to ferromagnetic fcc Ni and fcc Au.", "Our list of phases has no other structure of this formula, so none was compared.", "r²SCAN can give a metal moments that are too large, or that the real one lacks, and can choose the wrong order."], "caution": "Some of these results are doubtful; see the notes after them.", "values": {"formation_energy_eV_per_atom": 0.078, "energy_above_hull_meV_per_atom": 78, "cohesive_energy_eV_per_atom": 3.52, "band_gap_eV": 0.0, "states_at_fermi_level_per_eV_per_atom": 0.45, "unenhanced_sommerfeld_coefficient_mJ_per_K2_per_mol_of_atoms": 1.06, "density_g_per_cm3": 17.52, "volume_Å3_per_atom": 16.8, "magnetic_order": "antiferromagnetic", "kind_of_order_is_decided_in_this_method": true, "net_moment_μB_per_formula_unit": 0.0, "dimensions_of_bonding": 3, "is_polar": false, "nearest_neighbours_Å": {"Ni–Au": 2.74, "Au–Au": 2.75}, "neighbours": {"Ni": "10 Au (2 at 2.74, 6 at 2.80 and 2 at 2.82 Å)", "Au1": "1 Ni at 2.74 Å and 9 Au at 2.77 to 2.96 Å", "Au2": "7 Au at 2.75 to 2.93 Å and 3 Ni (2 at 2.80 and 1 at 2.82 Å)", "Au3": "9 Au at 2.75 to 2.96 Å and 1 Ni at 2.80 Å"}, "lowest_mixture_of_other_formulas": [{"formula": "Au", "share_of_atoms": 0.857}, {"formula": "Ni", "share_of_atoms": 0.143}], "energy_above_that_mixture_meV_per_atom": 78}, "structure": {"cell": {"a": 7.5, "b": 4.848, "c": 7.425, "beta": 119.41}, "sites": [["Ni", "2a", 0, 0, 0], ["Au", "4i", 0.1368, 0, 0.4163], ["Au", "4i", 0.29, 0, 0.863], ["Au", "4i", 0.421, 0, 0.2805]], "relaxed_in": "r²SCAN", "before_relaxation": {"source": "a calculated one from the Alexandria database", "space_group": "R-3m", "cell": {"a": 4.605, "c": 19.727}, "sites": [["Ni", "3a", 0, 0, 0], ["Au", "6c", 0, 0, 0.1385], ["Au", "6c", 0, 0, 0.2874], ["Au", "6c", 0, 0, 0.4272]]}}, "notes_on_the_results": {"notes": ["In a separate calculation of its elastic constants at 0 K, a strain lowered the structure's energy, so it came out mechanically unstable. These values are for it undistorted.", "The crystal's relaxation began in space group R-3m with 7 atoms in the primitive cell, and didn't keep that symmetry.", "Against the structure on which the magnetic orders were first compared, the lowest one's relaxation strains the crystal by up to 12.2% and shifts atoms by up to 0.05 Å.", "Its bands and formation energy have no values with spin–orbit coupling, since the further runs for that didn't find the crystal's magnetic state again. Those runs have no gap, with the coupling or without it."]}, "run_times": {"relaxation_and_ground_state": ["The learned potential PET-OMat, first guess at the structure, which DFT may not use (7 atoms): 9 s on 4 vCPUs (AMD EPYC).", "r²SCAN single point, 20 runs: from 5 s (7 atoms, 320 k-points, light settings) to 5.1 min (14 atoms, 800 k-points, spin-polarised) on 4 vCPUs, summing to 20 min.", "r²SCAN single point (28 atoms, 400 k-points, spin-polarised): 98 s on 16 vCPUs (AMD EPYC).", "r²SCAN relaxation, 4 runs (7 atoms): from 10 s (320 k-points, 5 steps) to 92 s (1,600 k-points, spin-polarised, 4 steps) on 4 vCPUs, summing to 2.5 min.", "r²SCAN relaxation, 3 runs (spin-polarised): from 4 s (7 atoms, 864 k-points, 4 steps) to 12 s (14 atoms, 800 k-points, 9 steps) on one H100 GPU, summing to 21 s.", "r²SCAN relaxation (14 atoms, 150 k-points, spin-polarised, 4 steps): 27 s on 16 vCPUs (AMD EPYC).", "r²SCAN single point (28 atoms, 100 k-points, spin-polarised, light settings): 3.9 min on 4 vCPUs (Intel Xeon 6975P-C).", "r²SCAN single point with band energies (14 atoms, 800 k-points, bands at 291 k-points, spin-polarised): 2.1 min on 16 vCPUs (Intel Xeon).", "r²SCAN single point with density of states (14 atoms, 90 k-points, 720-point k-mesh for the density of states, spin-polarised): 42 s on 16 vCPUs (AMD EPYC).", "r²SCAN single point with density of states (14 atoms, 90 k-points, 720-point k-mesh for the density of states, spin-polarised): 1.8 min on 4 vCPUs (Intel Xeon 6975P-C).", "r²SCAN+SOC single point with density of states (14 atoms, 90 k-points, 720-point k-mesh for the density of states): 9 s on one H100 GPU.", "Together these used 3.2 vCPU-hours and 29 s of an H100."]}}